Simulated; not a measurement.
{"material": "A free film of rutile (P4₂/mnm) GeO2 with (110) faces, 4 layers of cations thick, in a 2×1 cell, at its crystal's own lattice, with 5 × (H2O taken up) on each face of the cell", "series": ["A free film of a compound in the phase rutile (P4₂/mnm) with (110) faces, 4 layers of cations thick, in a 2×1 cell, at its crystal's own lattice, with 5 × (H2O taken up) on each face of the cell. What changes is the compound.", "A free film of rutile (P4₂/mnm) GeO2 with (110) faces, 4 layers of cations thick, in a 2×1 cell, at its crystal's own lattice, with n × (H2O taken up) on each face of the cell. What changes is the number n.", "A free film of rutile (P4₂/mnm) GeO2 with (110) faces, 4 layers of cations thick, in a 2×1 cell, at its crystal's own lattice, with both faces ended alike. What changes is the ending."], "method": "Plane-wave PAW DFT in VASP 6.6.1, with static nuclei and a 600 eV cutoff, on a neutral periodic film of Ge16O42H20 with 14 Å of vacuum and a dipole correction. It was cut from the crystal's r²SCAN+rVV10 structure (indexed on a cell of 4.404, 4.404 and 2.875 Å at 90.0°, 90.0° and 90.0°), with a face of 5.749 × 6.228 Å at 90.0°. Energies are on a 3×3 k-mesh. Levels are on a 3×4 one with Γ, which can miss a band's edge, and so are HSE06's energies, as differences from r²SCAN+rVV10's. One-shot HSE06 is HSE06's energy and levels on r²SCAN+rVV10's orbitals, without self-consistency. There is no vibrational energy, substrate or electrode. The learned potential PET-MAD, with an electrostatic term of ours, relaxed 1095 arrangements of a face on 1 cut of the crystal, with the inside held, and then 48 whole films. It also relaxed 6 starts made from the forms that like films take at another thickness or strain, in a smaller cell or in a like compound. With steps from PET-MAD, r²SCAN+rVV10 relaxed 6 structures, and this is the lowest that keeps the phase. The others ended +0.02, +0.06, +0.13, +0.20 and +0.26 eV from it. No larger cell was searched, and no other phase unless this film or a like one fell into it. Its cations were cut only as they can be in the face's smallest cell. Every atom was free, with no symmetry. The other functionals' values are single points on that structure and on its crystal's. By our own marks, a film keeps its phase if at most a twentieth of its middle layers' bonds break, as few are new, and as vectors they lie within 0.35 Å of the crystal's on average. A bond that moves by over 1.2 Å counts as broken.", "known_errors": ["r²SCAN+rVV10's adsorption energies of water, with no vibrations, against 10 heats measured on oxides' powders: 39% off on average (our mark is 25%), and 10 are too large in size; the changes between them are 59% off (mark 50%), and 26 of 33 go the right way. This missed our marks.", "r²SCAN+rVV10's adsorption energies of water and ammonia, with no vibrations, against 6 from thermal desorption off single faces of TiO2 and MgO: 24% off on average (our mark is 25%), and 5 are too large in size; the changes between them are 40% off (mark 50%), and 6 of 6 go the right way. This met our marks.", "r²SCAN+rVV10's surface energies with water, against 7 measured on powders: 62% off on average (our mark is 25%), and 0 are too large in size; the changes between them are 92% off (mark 50%), and 13 of 17 go the right way. This missed our marks.", "The crystals' ionisation energies in HSE06, one-shot or self-consistent, against 9 from photoemission on oxides and GaN: 7% off on average (our mark is 10%), and 3 are too large in size; the changes between them are 71% off (mark 50%), and 24 of 27 go the right way. This missed our marks.", "A search with twice the effort, from another seed, found a lower form, by over 0.02 J/m², in 3 of 34 films with an ending or moved ions that keep their phase. The largest gain was 0.09 J/m², or 8% of their mean surface energy.", "The records give the forms so found, but a film with no such start may have missed as much.", "With hydrogen on the faces, the levels depend on which of several nearly tied arrangements is lowest. In 33 of our first 94 watered films with several forms, those within 0.1 eV of each other differed by over 0.5 eV in the vacuum's step, and by up to 1.9 eV, or 30% of an ionisation energy.", "In PBEsol, Quantum ESPRESSO's energies for each area differ from VASP's by 1.1% on average, in 82 of our bare films.", "On average over the 15 of our bare GeO2 films that had both, one-shot HSE06 differs from self-consistent HSE06 by 0.5% in the energy for each area, +0.01 eV (+0.1%) in the ionisation energy and -0.02 eV (-0.6%) in the gap."], "doubts": ["Some of these results are doubtful; see the notes after them."], "thickness_at_the_crystal's_density_nm": 1.25, "r²SCAN+rVV10_phase": "Of the 60 bonds that its middle has as cut, it has broken 0, and it has made 0 new. As vectors they lie 0.02 Å from the crystal's. The coordination there is 6.0. So it keeps its phase.", "energies": {"about": "The film's energy over that of its crystal and the gases, for the area of its two faces, so it's their mean. The cell takes up 10 H2O, as free molecules at 0 K.", "surface_energy_J_per_m2": {"r²SCAN+rVV10": -0.983, "r²SCAN": -0.93, "PBEsol": -1.121, "LDA": -1.703, "one-shot HSE06": -0.728}, "the_compound's_usual_phase": "rutile (P4₂/mnm)", "the_film's_energy_over_that_phase's_crystal_and_the_gases_meV_per_cation": {"r²SCAN+rVV10": -274.6, "r²SCAN": -259.7, "PBEsol": -313.1, "LDA": -475.7, "one-shot HSE06": -203.4}, "coverage": "13.96 × (H2O taken up) per nm²", "energy_of_the_change_from_the_bare_film_eV": {"for": "each (H2O taken up)", "r²SCAN+rVV10": -1.075, "r²SCAN": -0.933, "PBEsol": -0.948, "LDA": -1.332, "one-shot HSE06": -0.785, "methods_agree_on_the_sign": "yes"}}, "r²SCAN+rVV10_stress": {"about": "The film's stress beyond its crystal's, as the mean of its two faces. It's positive where a face would shrink, and x is along the cell's first axis.", "surface_stress_N_per_m": {"xx": 0.81, "yy": -1.09, "xy": -0.14}}, "levels_eV": {"the_top's_vacuum_over_the_bottom's": {"r²SCAN+rVV10": 0.0, "r²SCAN": 0.0, "PBEsol": 0.0, "LDA": 0.0}, "about_the_edges": "Against the vacuum beside each face. The film's own edges are its last filled and first empty levels, wherever in the film they lie. The crystal's edges are those of the bulk, placed by the mean potential at the middle layers' cations, so they leave out surface states and confinement.", "the_film's_own_edges": {"r²SCAN+rVV10": {"top": {"ionisation_energy": 5.66, "electron_affinity": 2.75}, "bottom": {"ionisation_energy": 5.65, "electron_affinity": 2.74}, "gap": 2.91}, "one-shot HSE06": {"top": {"ionisation_energy": 6.55, "electron_affinity": 2.42}, "bottom": {"ionisation_energy": 6.55, "electron_affinity": 2.42}, "gap": 4.13}}, "the_crystal's_edges": {"r²SCAN+rVV10": {"top": {"ionisation_energy": 5.54, "electron_affinity": 3.08}, "bottom": {"ionisation_energy": 5.54, "electron_affinity": 3.08}, "gap": 2.46}, "one-shot HSE06": {"top": {"ionisation_energy": 6.43, "electron_affinity": 2.75}, "bottom": {"ionisation_energy": 6.43, "electron_affinity": 2.75}, "gap": 3.68}}, "change_in_the_crystal's_ionisation_energy_from_the_bare_film_as_the_faces'_mean": {"r²SCAN+rVV10": -3.0, "one-shot HSE06": -3.0, "methods_agree_on_the_sign": "yes"}}, "r²SCAN+rVV10_structure": {"about": "Coordinations are Hoppe's effective ones, with their weighted bond lengths. An anion's charge is Bader's, with its hydrogens'. A face's anions are those down to 1.2 Å under its outer layer of cations.", "space_group_within_0.05_A": "Pc", "its_cut_leaves_two_like_faces": true, "the_crystal": {"coordination": 6.0, "bond_A": 1.887, "bader_charge_e": 2.6, "anions": ["8 O on 3 cations at 1.89 Å, -1.30 e"]}, "layers_of_cations_from_the_top": {"coordination": [6.0, 6.0, 6.0, 6.0], "bond_A": [1.889, 1.887, 1.887, 1.889], "bader_charge_e": [2.58, 2.59, 2.59, 2.58]}, "spacings_between_them_A": [3.116, 3.115, 3.116], "their_changes_from_the_crystal's_percent": [0.0, 0.0, 0.0], "each_face's_anions_and_any_foreign_ones_inside": {"top": ["1 O on 2 cations at 1.84 Å, -1.28 e", "5 O on 3 cations at 1.89 Å, -1.30 e", "1 OH on 1 cation at 1.91 Å, -0.65 e", "1 OH on 2 cations at 1.93 Å, -0.64 e", "3 OH2 on 0 cations, +0.00 e", "1 OH2 on 1 cation at 1.96 Å, +0.04 e"], "bottom": ["1 O on 2 cations at 1.84 Å, -1.28 e", "5 O on 3 cations at 1.89 Å, -1.30 e", "1 OH on 1 cation at 1.91 Å, -0.65 e", "1 OH on 2 cations at 1.93 Å, -0.64 e", "3 OH2 on 0 cations, +0.00 e", "1 OH2 on 1 cation at 1.96 Å, +0.04 e"]}, "cell_A": [[5.749, 0.0, 0.0], [0.0, 6.228, 0.0], [0.0, 0.0, 32.3]], "fractional_positions": {"H": "0.7073 0.6498 0.7839; 0.3169 0.1328 0.7672; 0.6030 0.8613 0.7646; 0.8033 0.1828 0.7612; 0.9683 0.3392 0.7366; 0.4756 0.0851 0.7289; 0.5634 0.6016 0.7218; 0.9620 0.6604 0.7125; 0.9917 0.0702 0.7102; 0.3010 0.5206 0.7095; 0.8010 0.0181 0.2906; 0.4916 0.5682 0.2898; 0.4621 0.1581 0.2875; 0.0634 0.0992 0.2782; 0.9754 0.5831 0.2711; 0.4680 0.8371 0.2634; 0.3029 0.6806 0.2388; 0.1025 0.3591 0.2354; 0.8165 0.6305 0.2328; 0.2072 0.1479 0.2161", "O": "0.4762 0.0991 0.7599; 0.7001 0.7328 0.7588; 0.9647 0.2031 0.7531; 0.4731 0.4992 0.7044; 0.0246 0.5234 0.7037; 0.9990 0.9879 0.6834; 0.4976 0.0005 0.6819; 0.7513 0.3110 0.6470; 0.2481 0.3096 0.6457; 0.7478 0.6975 0.6452; 0.2521 0.6991 0.6419; 0.9980 0.0051 0.6084; 0.5010 0.0083 0.6061; 0.9985 0.4989 0.5857; 0.5013 0.4970 0.5855; 0.2494 0.8061 0.5486; 0.7503 0.8058 0.5485; 0.2486 0.1950 0.5480; 0.7511 0.1949 0.5477; 0.4996 0.5003 0.5107; 0.0001 0.5010 0.5106; 0.5001 0.0003 0.4894; 0.9996 0.9996 0.4893; 0.2511 0.6943 0.4522; 0.7486 0.6943 0.4519; 0.2503 0.3052 0.4516; 0.7494 0.3054 0.4515; 0.0013 0.9963 0.4145; 0.4985 0.9983 0.4143; 0.0011 0.5063 0.3939; 0.4981 0.5031 0.3916; 0.7521 0.1971 0.3580; 0.2478 0.1955 0.3548; 0.7482 0.8076 0.3544; 0.2514 0.8089 0.3531; 0.9977 0.4987 0.3182; 0.4991 0.4860 0.3166; 0.5246 0.0211 0.2963; 0.9731 0.9967 0.2957; 0.4644 0.7010 0.2469; 0.1996 0.2306 0.2412; 0.9758 0.5969 0.2401", "Ge": "0.7424 0.0049 0.6453; 0.2558 0.0031 0.6448; 0.0006 0.5063 0.6448; 0.5002 0.5032 0.6437; 0.9996 0.0005 0.5488; 0.2495 0.5004 0.5481; 0.5001 0.0012 0.5481; 0.7502 0.5000 0.5478; 0.2502 0.9994 0.4522; 0.0001 0.5006 0.4519; 0.7496 0.9997 0.4519; 0.4996 0.4999 0.4512; 0.0002 0.0012 0.3563; 0.5007 0.0044 0.3552; 0.7560 0.5011 0.3552; 0.2425 0.5026 0.3547"}}, "notes_on_the_results": {"doubts": ["Some of its molecules are on no cation, and can turn at little cost, so its levels and the vacuum's step are those of just one of many nearly tied arrangements."]}, "run_times": ["a crystal's r²SCAN+rVV10 relaxation in VASP, with steps from PET-MAD (6 atoms): 347 s on 16 vCPUs (AMD EPYC).", "a search of the faces with the learned potential PET-MAD, 5 runs (24 to 78 atoms): 70 to 1,335 s each on 16 vCPUs (AMD EPYC, Intel Xeon).", "a film's r²SCAN+rVV10 relaxation in VASP, with steps from PET-MAD (24 atoms): 463 s on 16 vCPUs (AMD EPYC).", "a film's r²SCAN+rVV10 relaxation in VASP, with steps from PET-MAD, 8 runs (78 atoms): 848 to 2,214 s each on 32 vCPUs (AMD EPYC, Intel Xeon).", "relaxations with the learned potential PET-MAD, 3 runs (78 atoms): 42 to 47 s each on 8 vCPUs (AMD EPYC, Intel Xeon).", "a film's single points in VASP, in r²SCAN+rVV10, r²SCAN, PBEsol and the LDA, with Bader's charges by critic2 (78 atoms): 1,591 s on 32 vCPUs (AMD EPYC).", "a film's one-shot HSE06 single point in VASP, after one in r²SCAN+rVV10 (78 atoms): 1,929 s on 32 vCPUs (Intel Xeon).", "a crystal's single points in VASP, in r²SCAN+rVV10, r²SCAN, PBEsol and the LDA, with Bader's charges by critic2, 2 runs (6 to 12 atoms): 170 to 456 s each on 8 vCPUs (AMD EPYC, Intel Xeon).", "a crystal's one-shot HSE06 single point in VASP, after one in r²SCAN+rVV10, 3 runs (6 to 12 atoms): 287 to 627 s each on 16 vCPUs (AMD EPYC, Intel Xeon).", "a crystal's single points in VASP, in r²SCAN+rVV10, r²SCAN, PBEsol and the LDA, with Bader's charges by critic2 (6 atoms): 267 s on 16 vCPUs (AMD EPYC).", "a film's single points in VASP, in r²SCAN+rVV10, r²SCAN, PBEsol and the LDA, with Bader's charges by critic2 (24 atoms): 715 s on 16 vCPUs (Intel Xeon).", "a film's one-shot HSE06 single point in VASP, after one in r²SCAN+rVV10 (24 atoms): 902 s on 16 vCPUs (AMD EPYC).", "a molecule's r²SCAN+rVV10 relaxation in VASP, and its single points in the other functionals (3 atoms): 457 s on 16 vCPUs (AMD EPYC)."]}